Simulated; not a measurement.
{"formula": "Ni8CuB2", "space_group": "C2/m", "property": "relaxed structure and formation energy", "method": {"name": "r²SCAN", "program": "dft", "known_error": "On magnetic metals in our tests, it missed measured formation enthalpies by 0.08 eV per atom and volumes by 2% on average. Its competing phases and elements may have used any of our builds. Put on one zero, their energies agreed within 0.13 meV per atom in nine of ten, but about one magnetic run in fifty ended in another state."}, "notes": ["A learned potential took the relaxation's first steps, and DFT finished it. No distortion of lower symmetry was looked for, except any that an order of spins or orbitals brings, so the crystal may be unstable against one.", "The hull is built from a list of measured and predicted phases of these elements, in the same method. Most of those were relaxed by a learned potential and then loosely by DFT, which in a few left the potential's cell as it was.", "In our tests the cohesive energies of 22 transition metals missed by 0.4 eV per atom on average, and a compound carries its elements' errors in proportion.", "The states at the Fermi level are averaged over about 0.1 eV.", "A label such as Ni1 counts that element's sites, in the structure's order.", "The formation energy is relative to ferromagnetic fcc Ni, fcc Cu and α-rhombohedral B.", "Our list of phases has no other structure of this formula, so none was compared."], "caution": "Some of these results are doubtful; see the notes after them.", "values": {"formation_energy_eV_per_atom": -0.068, "energy_above_hull_meV_per_atom": 107, "cohesive_energy_eV_per_atom": 4.93, "band_gap_eV": 0.0, "states_at_fermi_level_per_eV_per_atom": 0.94, "unenhanced_sommerfeld_coefficient_mJ_per_K2_per_mol_of_atoms": 2.22, "density_g_per_cm3": 8.51, "volume_Å3_per_atom": 9.84, "magnetic_order": "ferromagnetic", "kind_of_order_is_decided_in_this_method": false, "net_moment_μB_per_formula_unit": 0.79, "dimensions_of_bonding": 3, "is_polar": false, "nearest_neighbours_Å": {"Ni–B": 2.03, "Ni–Cu": 2.33}, "neighbours": {"Ni1": "2 B at 2.03 Å (147° apart), 1 Cu at 2.33 Å and 8 Ni at 2.38 to 2.58 Å", "Ni2": "2 B at 2.07 Å (110° apart), 10 Ni at 2.31 to 2.73 Å and 1 Cu at 2.38 Å", "Ni3": "2 B at 2.05 and 2.10 Å (108° apart), 9 Ni at 2.38 to 2.73 Å and 2 Cu at 2.57 and 2.60 Å", "Cu": "12 Ni at 2.33 to 2.60 Å [cuboctahedron]", "B": "8 Ni at 2.03 to 2.10 Å [BNi₈ square antiprism]"}, "shortest_distances_of_other_pairs_Å": {"Cu–Cu": 3.89}, "lowest_mixture_of_other_formulas": [{"formula": "Ni3B", "space_group": "Pnma", "share_of_atoms": 0.727, "formation_energy_eV_per_atom": -0.241, "structure_is_from": "the Materials Project"}, {"formula": "Ni", "share_of_atoms": 0.182}, {"formula": "Cu", "share_of_atoms": 0.091}], "energy_above_that_mixture_meV_per_atom": 107}, "structure": {"cell": {"a": 6.249, "b": 9.206, "c": 3.893, "beta": 104.94}, "sites": [["Ni", "4g", 0, 0.2534, 0], ["Ni", "4i", 0.3933, 0, 0.2022], ["Ni", "8j", 0.2007, 0.1296, 0.5885], ["Cu", "2a", 0, 0, 0], ["B", "4h", 0, 0.3155, 0.5]], "relaxed_in": "r²SCAN", "before_relaxation": {"source": "a calculated one from the Alexandria database", "space_group": "C2/m", "cell": {"a": 6.311, "b": 9.302, "c": 3.94, "beta": 104.78}, "sites": [["Ni", "4g", 0, 0.2538, 0], ["Ni", "4i", 0.3936, 0, 0.2027], ["Ni", "8j", 0.2011, 0.13, 0.5892], ["Cu", "2a", 0, 0, 0], ["B", "4h", 0, 0.3151, 0.5]]}}, "notes_on_the_results": {"notes": ["The magnetic order is undecided, since the lowest states are too close to rank with confidence. DFT often gives a metal weak moments that the real one lacks, so this one's may not be real."]}, "run_times": {"relaxation_and_ground_state": ["The learned potential PET-OMat, first guess at the structure, which DFT may not use (11 atoms): 9 s on 4 vCPUs (AMD EPYC).", "r²SCAN single point, 2 runs (11 atoms): 24 s (441 k-points, light settings) and 34 s (96 k-points, spin-polarised) on 4 vCPUs (Intel Xeon).", "r²SCAN single point, 22 runs: from 12 s (11 atoms, 441 k-points, spin-polarised, light settings) to 3.6 min (22 atoms, 300 k-points, spin-polarised, light settings) on 16 vCPUs (Intel Xeon), summing to 25 min.", "r²SCAN relaxation, 2 runs (11 atoms, 5 steps): 31 s (896 k-points) and 76 s (360 k-points, spin-polarised) on 16 vCPUs (Intel Xeon).", "r²SCAN single point with band energies, 2 runs (11 atoms, 896 k-points, bands at 305 k-points, spin-polarised): 67 s each on 16 vCPUs (Intel Xeon).", "Together these used 7.9 vCPU-hours."]}}